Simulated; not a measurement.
{"formula": "C10H8N6Se2Zn", "space_group": "Cmce", "property": "point defect", "of": {"defect": "H vacancy", "site": ["H", "16g", 0.1129, 0.1814, 0.0553]}, "method": {"name": "HSE06 supercell at one k-point, with the atoms held where r²SCAN+rVV10 left them after a search in PBEsol, and corrected for its size", "program": "VASP 6.6.1, with our DFT code for the band gap and the permittivities, and pydefect 0.10.1 for the correction", "known_error": "This sort of defect wasn't checked systematically, but donors' levels deeper than 0.1 eV were 0.3 eV from measured ones on average, and anion vacancies' 0.5 eV; it binds localised holes less deeply than our study in r²SCAN, by up to 2 eV in the widest gaps."}, "notes": ["Only the nearest neighbours are listed, so longer bonds may be left out.", "The remaining notes are on the crystal's structure and ground state.", "The gap in r²SCAN+rVV10 is typically 20 to 30% too narrow, by our tests."], "caution": "Some of these results are doubtful; see the notes after them.", "structure": {"cell": {"a": 9.405, "b": 15.651, "c": 8.78}, "sites": [["Zn", "4a", 0, 0, 0], ["C", "8e", 0.25, 0.0254, 0.25], ["C", "8e", 0.25, 0.1962, 0.25], ["C", "8f", 0, 0.1194, 0.7293], ["C", "16g", 0.1728, 0.15, 0.1445], ["N", "8f", 0, 0.1021, 0.86], ["N", "16g", 0.1672, 0.0645, 0.1482], ["H", "8e", 0.25, 0.2654, 0.25], ["H", "8e", 0.25, 0.4563, 0.25], ["H", "16g", 0.1129, 0.1814, 0.0553], ["Se", "8f", 0, 0.1435, 0.5339]], "relaxed_in": "r²SCAN+rVV10", "starting_structure": "a measured one from the Crystallography Open Database"}, "values": {"host_band_gap_eV": 3.03, "stable_charges": [1, -1], "transition_levels": [{"charges": "+1/-1", "above_valence_band_eV": 1.37, "below_conduction_band_eV": 1.66}]}, "ground_state": {"method": "r²SCAN+rVV10", "program": "our DFT code", "energy_above_hull_meV_per_atom": 270, "magnetic_order": "none"}, "notes_on_the_results": {"notes": ["Charges from +3 to −1 were calculated, in a supercell of 108 atoms whose images lie 9.4 Å apart. There, at one mean-value k-point, away from Γ, VASP relaxed ten defect structures with PBEsol, and then, with r²SCAN+rVV10, the best at each charge that the defect held. A relaxation stops, often at its first step in the second functional, once it is predicted to gain under 4 meV more in the first or 8 meV in the second, and that gain is counted. One that runs out of steps may have up to 50 meV left. The size correction (after Kumagai and Oba) uses a static permittivity of 3.9 to 5.6 by axis. Of two sites it is on the one that is lowest at a charge of +1, by 0.10 eV in PBEsol. Its other charges were started only there, and on another site its levels may differ.", "VASP then ran HSE06 on three of the defect's structures and on the perfect cell, with the atoms held. Those are the states that were stable in r²SCAN or might become so, and the hybrid hasn't tested any other charge. The valence-band top is the perfect cell's highest level, moved by r²SCAN's step from its k-point to the true top, and the gap of 3.0 eV is HSE06's by our DFT code.", "As the Fermi level rises through the gap, the defect's charge goes from +1 to −1. (+1/−1) lies 1.37 eV above the valence-band top and 1.66 eV below the conduction-band bottom. It takes more than one electron at once (negative U), and there the charge 0 lies 0.24 eV higher.", "Counting from the valence-band top, the study from r²SCAN+rVV10's energies, in the same gap, has (+1/0) unsettled at 0.85 eV; (0/−1) at 1.81 eV. That study's energy at a charge of 0 isn't plain r²SCAN's, whose self-interaction tends to spread a carrier. The trapped hole's energy is taken from its orbital, as calculated in the same structure without that carrier.", "At a charge of +1, one Se atom nearby moves 1.6 Å towards the site, and then has 2 C at 1.82 to 1.97 Å. At a charge of −1, one H atom nearby moves 1.3 Å, and then has 1 C at 1.08 Å, while 4 other H atoms move 0.7 to 1.0 Å, and two C have formed a bond of 1.54 Å.", "At a charge of +1, HSE06 leaves a force of 0.8 eV/Å, net of any in the perfect cell, on an atom, so that state might gain up to some tenths of an eV by relaxing. With self-interaction taken out, the study in r²SCAN traps a hole 1.81 eV from the valence-band top, at a charge of 0. Methods can differ by half an eV or more on such a carrier, even on one structure.", "It didn't settle on every site, so a lower one may have been missed.", "HSE06 often makes so wide a gap too narrow, by a few tenths of an eV or, in the widest, by over 2 eV, so levels may lie further from one edge or both than is given, and one just inside the true gap may be missed.", "The remaining notes are on the crystal's structure and ground state.", "Its volume ends 6% smaller and its cell's b ends 6% shorter than in the measured structure from which it began. The calculation leaves out thermal and zero-point expansion."]}, "run_times": {"this_property": ["Our DFT code, r²SCAN single point (54 atoms, 16 k-points): 18 s on 4 vCPUs (AMD EPYC).", "Our DFT code, r²SCAN single point (54 atoms, 72 k-points): 13 s on 16 vCPUs (AMD EPYC).", "Our DFT code, r²SCAN single point with band energies, 3 runs (54 atoms): from 12 s (36 k-points, bands at 4 k-points) to 19 s (16 k-points, bands at 59 k-points) on 16 vCPUs (AMD EPYC), summing to 48 s.", "Our DFT code, HSE06 single point with band energies (54 atoms, 3×3×3 k-mesh, bands at 4 k-points): 4.2 min on 32 vCPUs (AMD EPYC).", "Our DFT code, r²SCAN DFPT Γ-point phonons, permittivity and Born charges with their ground state (54 atoms, 3×3×3 k-mesh, further k-points of its own for the field's response): 2.5 min on 16 vCPUs (AMD EPYC).", "pydefect, finite-size charge corrections, 31 runs: 2 to 11 s each on 4 vCPUs, summing to 3.3 min.", "Its runs, timed or not, include those on the perfect crystal, and the semilocal search for the defect's structures."]}}